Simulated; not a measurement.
{"formula": "KLi2YCl6", "space_group": "R3", "property": "band gap", "method": {"name": "HSE06, without phonons or spin–orbit coupling, but for the values that name the coupling", "program": "dft"}, "notes": ["HSE06's band edges were sought on its k-mesh, at points where the ground state's bands lie at or near their edges, and where its own levels pointed to a narrower gap. So a place that symmetry doesn't fix is usually taken from those bands, and is only rough.", "Coordinates of k are in the reciprocal axes of the conventional cell."], "structure": {"cell": {"a": 6.757, "c": 18.224}, "sites": [["K", "3a", 0, 0, 0], ["Li", "3a", 0, 0, 0.213], ["Li", "3a", 0, 0, 0.721], ["Y", "3a", 0, 0, 0.5233], ["Cl", "9b", 0.0155, 0.3306, 0.7913], ["Cl", "9b", 0.0915, 0.7505, 0.2864]], "relaxed_in": "r²SCAN+rVV10", "starting_structure": "a calculated one from the Alexandria database"}, "values": {"band_gap_eV": 6.63, "gap_type": "direct", "valence_top_at": "near k = (0.41, −0.37, 0.16)", "conduction_bottom_at": "near k = (0.41, −0.37, 0.16)", "least_direct_gap_eV": 6.63, "band_gap_with_spin_orbit_eV": 6.61}, "ground_state": {"method": "r²SCAN+rVV10", "program": "dft", "energy_above_hull_meV_per_atom": 43, "band_gap_eV": 5.68, "magnetic_order": "none"}, "notes_on_the_results": {"notes": ["The conduction bands are as low at the zone-boundary point k = (0.5, 0, 0.5), to within 0.01 eV.", "The gap with spin–orbit coupling is HSE06's, less the 0.02 eV that the coupling takes from the gap in r²SCAN on this structure."], "on_the_method": {"known_error": "In our tests on 19 halides to which it gave over 6 eV, HSE06 was 2 eV narrower than the measured gap on average."}}, "run_times": {"this_property": ["HSE06 single point with band energies (10 atoms, 25 k-points, bands at 6 k-points): 19 s on 16 vCPUs (Intel Xeon).", "r²SCAN single point, 2 runs (10 atoms): 6 s (50 k-points) and 27 s (196 k-points) on 4 vCPUs (Intel Xeon).", "r²SCAN single point with band energies, 3 runs (10 atoms, 50 k-points): from 14 s (bands at 30 k-points) to 25 s (bands at 32 k-points) on 4 vCPUs (Intel Xeon), summing to 58 s.", "r²SCAN+SOC single point with band energies (10 atoms, 50 k-points, with a search for the band edges over many further k-points): 19 s on 16 vCPUs (Intel Xeon).", "Together these used 16 vCPU-minutes.", "Of these, the runs added for a study of the band edges with spin–orbit coupling (methods run: r²SCAN, r²SCAN+SOC) used 11 vCPU-minutes.", "A calculation may also rest on runs that weren't added for it."]}}